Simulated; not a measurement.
{"formula": "MgNbB4", "space_group": "Immm", "property": "optical response and colour of a metal", "method": {"name": "r²SCAN", "program": "dft", "known_error": "In our tests on 21 metals, its reflectance near 633 nm missed the measured one by 4 percentage points in the median, but by 19 to 28 in copper, TiN and AuAl₂, and in an earlier test by 38 in VN."}, "notes": ["The spectrum is that of independent particles, without local fields or spin–orbit coupling. The free electrons' damping isn't calculated, but taken as 0.1 eV. The transitions between bands are smeared by 0.1 eV, and their lifetimes, which would smooth peaks and dips, are left out.", "A reflectance is a flat surface's at normal incidence, and the colour is that of its mirror reflection in daylight. They and ε are means over polarisations. The film is free-standing and has that mean ε, and the sunlight is AM1.5G. The sphere is far smaller than the wavelength, and a value for a range is a mean over photon energy.", "The lowest plasmon is taken as the first energy at which ε₁ rises through zero with an ε₂ under 2, or under 5 if that zero is sharp. The strongest peak of energy loss can lie far higher. Over 8 eV ε₁ often grazes zero, so the plasmon can be many eV wide, and another zero could have counted. Its energy hasn't been tested against measurement."], "values": {"unscreened_plasma_energy_of_free_electrons_eV": 5.27, "least_unscreened_plasma_energy_over_polarisations_eV": 3.97, "polarisation_of_plasmon_and_onset": "along b", "lowest_plasmon_eV": 22.02, "interband_onset_eV": null, "reflectance_percent": {"450 nm": 44, "550 nm": 49, "633 nm": 50, "650 nm": 51}, "permittivity_at_633_nm": {"ε1": 1.2, "ε2": 16}, "interband_ε2": {"0.5 eV": 6.7, "0.75 eV": 8.3, "1 eV": 14, "1.25 eV": 20, "1.5 eV": 27, "2 eV": 15, "3 eV": 10, "5 eV": 9.0}, "colour_CIELAB": {"L*": 75, "a*": 0, "b*": 5, "C*": 5}, "sunlight_absorbed_by_an_opaque_piece_percent": 47, "daylight_through_a_10_nm_film_percent": 30, "width_of_hyperbolic_range_eV": 0.0, "absorption_of_a_small_sphere_in_water_um2_per_um3": {"400 to 700 nm": 18, "700 to 1350 nm": 6.0}, "mean_interband_ε2_from_800_to_2500_nm": 15}, "structure": {"cell": {"a": 3.059, "b": 5.316, "c": 6.833}, "sites": [["Mg", "2a", 0, 0, 0], ["Nb", "2c", 0.5, 0.5, 0], ["B", "8l", 0, 0.3349, 0.2506]], "relaxed_in": "r²SCAN", "starting_structure": "a calculated one from the Open Quantum Materials Database"}, "ground_state": {"method": "r²SCAN", "program": "dft", "energy_above_hull_meV_per_atom": 11, "magnetic_order": "none"}, "notes_on_the_results": {"notes": ["The free electrons' plasma energy is 5.27 eV (4.0 along a, 6.1 along b and 5.5 along c). The plasmon is given for light polarised along b, where the crystal conducts best. That polarisation's ε₁ first rises through zero at 1.26 eV, but with an ε₂ of 20 that is too damped to count as a plasmon. The lowest zero that is sharp, or has little loss, is the plasmon at 22.02 eV.", "Up to 8 eV, the mean ε₂ of the transitions between bands has a local peak of 27 at 1.5 eV. For light polarised along b, the ε₂ of the transitions between bands is already over 1 at 0.3 eV, the lowest energy that is looked at, so no onset is given. A clear window, in which it stays under 1 just above the plasmon, is looked for only where the plasmon lies under 5 eV.", "At 633 nm, by axis, ε is 6.9 + 14i along a, −5.5 + 14i along b and 2.2 + 19i along c. Depending on the polarisation, it reflects 42% along a, 57% along b and 51% along c, a contrast of 15 points.", "The absorption of a small sphere of it in water has no strong, clear peak between 0.5 and 5 eV, but rises to 38 μm² per μm³ by 5 eV. The sphere's plasmon needs ε₁ near −3.5 and a small ε₂.", "From 1.67 eV to 2.74 eV, ε₁ is negative for one polarisation and positive for another, and that is the widest of several such stretches. But to count as hyperbolic it has to be larger in size than ε₂ in both, and no such range is 0.05 eV wide. Within that stretch it comes nearest at 1.89 eV, where ε is 5.5 + 13i along a, −6.2 + 15i along b and 1.7 + 19i along c."]}, "run_times": {"this_property": ["r²SCAN single point with independent-particle optics (6 atoms, 1,152 k-points, 43 bands, k·p interpolation between the k-points): 35 s on 4 vCPUs (AMD EPYC)."]}}